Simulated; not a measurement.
{"formula": "TaVO4", "space_group": "Cmmm", "property": "refractive index and optical absorption", "method": {"name": "r²SCAN+U by independent particles, moved to HSE06's gap, without excitons, local fields, phonons or spin–orbit coupling", "program": "dft", "known_error": "We have no test on magnets, and in our tests on 54 other crystals with direct gaps over 1.2 eV, it missed the refractive index measured below the gap by 3% on average."}, "notes": ["HSE06 can hold up moments and open a false gap in a compound that is really a metal, as many with one d electron or a mixed valence are.", "The onsets share the error of HSE06's gap. In our tests on seven magnetic oxides of Ti or V, HSE06's gap was 0.9 to 2.2 eV wider than the measured one.", "The remaining notes are on the crystal's structure and ground state.", "In our tests on oxides, the gap in r²SCAN with a U missed measured ones by 0.5 eV on average, and was about as often too wide as too narrow.", "r²SCAN+U can choose the wrong magnetic order, or give one to a crystal that really has none.", "With a U, an order of the d orbitals can distort a crystal far more than it really does."], "caution": "Some of these results are doubtful; see the notes after them.", "structure": {"cell": {"a": 6.534, "b": 6.668, "c": 3.062}, "sites": [["Ta", "2a", 0, 0, 0], ["V", "2c", 0.5, 0, 0.5], ["O", "4g", 0.3003, 0, 0], ["O", "4j", 0, 0.193, 0.5]], "relaxed_in": "r²SCAN+U (U = 1 eV on V)", "starting_structure": "a calculated one from the Materials Project"}, "values": {"refractive_index_at_long_wavelengths": 2.24, "electronic_permittivity": 5.03, "refractive_index_at_589_nm": 2.34, "refractive_index_at_589_nm_by_polarisation": {"along a": 2.44, "along b": 2.13, "along c": 2.44}, "birefringence_at_long_wavelengths": 0.257, "birefringence_at_589_nm": 0.308, "abbe_number": null, "onset_of_direct_absorption_at_1_per_μm_eV": 2.93, "onset_above_band_gap_eV": 0.72, "onset_of_direct_absorption_at_10_per_μm_eV": 3.03, "direct_absorption_at_589_nm_per_μm": 0, "efficiency_of_an_ideal_solar_cell_0.5_μm_thick_by_direct_absorption_percent": 3.9}, "ground_state": {"method": "r²SCAN+U", "program": "dft", "energy_above_hull_meV_per_atom": 39, "magnetic_order": "antiferromagnetic"}, "notes_on_the_results": {"notes": ["Every transition is moved up by 1.48 eV, which makes the least direct gap 2.91 eV, as in HSE06. The band gap in HSE06 is 2.20 eV, and without phonons nothing is absorbed between the two.", "The transition across r²SCAN+U's least direct gap is forbidden or nearly so: its Kane energy 2|p|²/m is under 0.01 eV. The first transition at that point whose mean Kane energy is 1 eV or more lies 1.09 eV higher.", "Some polarisation reaches 1 per μm at 2.91 eV, and at 3.01 eV all of them do, a spread of 0.10 eV. By axis, it is first reached at 2.91 eV along a, 2.98 eV along b and 2.96 eV along c.", "Up to 10 eV, the mean ε₂, smoothed, has peaks of 1.6 at 3.2 eV, 2.6 at 4.1 eV and 7.3 at 7.0 eV.", "The mean index rises by 0.1013 from 656 to 486 nm, for an Abbe number of 13.2, which doesn't count, since with phonons the crystal would absorb some of that light across its indirect gap.", "Sunlight (AM1.5G) offers 10.6 mA/cm² above the band gap of 2.20 eV, of which a film 500 nm thick on a mirror, with no reflection at its front, absorbs 2.3 by direct transitions. With only the radiative loss of a perfect absorber with that gap, a film's efficiency would be 3.9%. With so indirect a gap a real film also absorbs with a phonon's help, as silicon does, and could be far more efficient. That is as uncertain as the absorption near the edge.", "The shift exceeds the gap that it corrects, so the strength of the absorption near the edge is uncertain. Where that absorption is strong, the index is uncertain too, even at long wavelengths. In a magnet one shift for all transitions is crude, and those within an ion's own shell, which colour many such crystals, are missing.", "The order of its spins splits polarisations that the given structure makes alike, so the spread of the onsets is unsure, and the birefringence may owe something to that order.", "The remaining notes are on the crystal's structure and ground state.", "The crystal's relaxation began in space group C2/m with 24 atoms in the primitive cell, and ended within 0.03 Å of the higher symmetry of space group Cmmm.", "The crystal lies 39 meV per atom above another structure of this formula, one from the Materials Project in space group I4_1md."]}, "run_times": {"this_property": ["HSE06 single point with band energies (12 atoms, 70 k-points, bands at 10 k-points, spin-polarised): 56 s on 16 vCPUs (AMD EPYC).", "r²SCAN+U single point with independent-particle optics, 2 runs (12 atoms, 270 k-points, spin-polarised): 34 s (1 k-point for the optics, 36 empty bands) and 6.0 min (52 empty bands) on 16 vCPUs (AMD EPYC).", "Together these used 2.0 vCPU-hours."]}}